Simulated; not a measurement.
{"formula": "AgScF4", "space_group": "Cmmm", "property": "effective masses", "method": {"name": "r²SCAN without spin–orbit coupling or phonons, as the bare bands' conductivity masses, averaged over each edge's carriers at 300 K", "program": "The DFT code and BoltzTraP2 26.3.1", "known_error": "We have no test on bands as narrow as its holes', whose masses depend strongly on the functional, and whose real carriers often hop as small polarons, while in our tests the electrons' masses of 12 semiconductors were 8% off HSE06's."}, "notes": ["A carrier's mass is the harmonic mean over directions.", "The distance to the next band is the least at one k-point, among the states within 0.1 eV of the edge.", "Values are capped at 50 mₑ. A heavier mass is only rough, and the interpolation's noise can make it far too light.", "Coordinates of k are in the reciprocal axes of the conventional cell.", "The remaining notes are on the crystal's structure and ground state.", "r²SCAN puts Cu's and Ag's filled d levels too high, so such a compound's gap is typically 1 to 2 eV too narrow, and can close."], "values": {"electron_mass_mₑ": 0.68, "electron_masses_by_direction_mₑ": {"along a": 0.63, "along c": 0.66, "along b": 0.75}, "electron_density_of_states_mass_mₑ": 0.67, "effective_density_of_conduction_states_at_300_K_per_cm3": 1.4e+19, "conduction_bottom_at": "Γ", "distance_to_the_next_conduction_band_eV": 0.7, "hole_mass_mₑ": 3.7, "hole_masses_by_direction_mₑ": {"along a": 1.4, "along c": 9.2, "along b": "over 50"}, "hole_density_of_states_mass_mₑ": 9.9, "effective_density_of_valence_states_at_300_K_per_cm3": 7.8e+20, "valence_top_at": "zone-boundary point k = (0, 0, 0.5)", "distance_to_the_next_valence_band_eV": 0.24}, "structure": {"cell": {"a": 7.469, "b": 7.647, "c": 3.251}, "sites": [["Ag", "2a", 0, 0, 0], ["Sc", "2c", 0.5, 0, 0.5], ["F", "4h", 0.2371, 0, 0.5], ["F", "4i", 0, 0.3325, 0]], "relaxed_in": "r²SCAN", "starting_structure": "a calculated one from the Alexandria database"}, "ground_state": {"method": "r²SCAN", "program": "dft", "energy_above_hull_meV_per_atom": 75, "magnetic_order": "none"}, "notes_on_the_results": {"notes": ["Holes, whose edge lies at the zone-boundary point k = (0, 0, 0.5): 1.44 mₑ along a, 9.22 along c and 1400 along b, with a harmonic mean of 3.74. Their density-of-states mass, with all bands and valleys, is 9.87 mₑ. At the edge's own wavevector, the next band lies 0.41 eV lower. Among the states within 0.1 eV of the edge, that vertical distance falls to about 0.24 eV."]}, "run_times": {"this_property": ["r²SCAN single point with band energies, 5 runs (6 atoms, 90 k-points): from 8 s (bands at 105 k-points) to 16 s (bands at 320 k-points) on 4 vCPUs (Intel Xeon), summing to 57 s.", "BoltzTraP2, band interpolation and Boltzmann transport (6 atoms, 3 bands, 600 irreducible k-points): 9 s on 4 vCPUs (AMD EPYC).", "Together these used 4.4 vCPU-minutes."]}}